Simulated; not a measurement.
{"formula": "Y3Ga2Ge3", "space_group": "I4cm", "property": "electric field gradients and quadrupole couplings", "method": {"name": "r²SCAN", "program": "dft", "known_error": "In our tests on 74 crystals, 83 quadrupole couplings of various elements lay typically 10% from the measured ones, and within 25% four times in five, though small ones can be far off."}, "notes": ["The gradients are for atoms at rest. Vzz is the tensor's principal value of largest size. A coupling is the size of eQVzz/h, for the isotope's tabulated quadrupole moment Q (Stone, IAEA, INDC(NDS)-0833, 2021). A site's number counts its element's sites in the structure's order."], "caution": "Some of these results are doubtful; see the notes after them.", "values": {"sites": {"Y1": {"Vzz_1e21_V_per_m2": -5.18, "asymmetry": 0.0}, "Y2": {"Vzz_1e21_V_per_m2": 3.84, "asymmetry": 0.67}, "Ga": {"Vzz_1e21_V_per_m2": 2.79, "asymmetry": 0.32, "Vzz_axis": "at 58° to its shortest bond (to Ge)", "isotope": "69Ga", "quadrupole_coupling_size_MHz": 11.5, "highest_NQR_line_MHz": 5.87}, "Ge1": {"Vzz_1e21_V_per_m2": 1.54, "asymmetry": 0.0, "isotope": "73Ge", "quadrupole_coupling_size_MHz": 7.3, "highest_NQR_line_MHz": 1.22}, "Ge2": {"Vzz_1e21_V_per_m2": 4.86, "asymmetry": 0.76, "isotope": "73Ge", "quadrupole_coupling_size_MHz": 23.0, "highest_NQR_line_MHz": 3.65}}}, "structure": {"cell": {"a": 7.84, "c": 10.999}, "sites": [["Y", "4a", 0, 0, 0], ["Y", "8c", 0.1645, 0.6645, 0.2411], ["Ga", "8c", 0.1376, 0.6376, 0.9303], ["Ge", "4a", 0, 0, 0.2515], ["Ge", "8c", 0.1486, 0.6486, 0.5487]], "relaxed_in": "r²SCAN", "starting_structure": "a guess, made by putting other elements into another crystal's structure, and relaxing or resizing it with learned potentials"}, "ground_state": {"method": "r²SCAN", "program": "dft", "energy_above_hull_meV_per_atom": 3, "magnetic_order": "none"}, "notes_on_the_results": {"notes": ["By Löwdin's projections, Ga's p orbital along the axis of Vzz holds 0.66 electrons, and the two across it 0.76 each on average. These counts move charge from anions to cations, so they compare only between sites with like neighbours, and to about 0.03 electron. In our tests an imbalance of under 0.2 electron followed the gradient poorly.", "At Y1, Y2, Ge1 and Ge2, a coarser mesh of k-points may change the gradient by up to a quarter, or by 0.04 × 10²¹ V/m² where it is small."]}, "run_times": {"this_property": ["r²SCAN single point with electric field gradients, 2 runs (16 atoms): 12 s (8×8×8 k-mesh) and 14 s (7×7×7 k-mesh) on 16 vCPUs (AMD EPYC).", "r²SCAN single point (16 atoms, 7×7×7 k-mesh): 18 s on 16 vCPUs (AMD EPYC).", "Together these used 12 vCPU-minutes."]}}